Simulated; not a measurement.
{"formula": "Tl3TaS4", "space_group": "I-43m", "property": "relaxed structure and ground state", "method": {"name": "HSEsol", "program": "dft", "in_general": "The crystal is relaxed with density functional theory in a plane-wave PAW code, using HSEsol, a hybrid of PBEsol with a quarter of exact exchange at short range, with spin. DFT starts from a learned potential's guess (PET-MAD or PET-OMat) where that lies near the starting structure, and from the starting structure too where the guess goes far. A few collinear magnetic orders are tried wherever a moment survives, and the relaxation keeps the starting symmetry unless such an order lowers it. All this is at 0 K, for perfectly ordered crystals, without zero-point energy, spin–orbit coupling, a Hubbard U or long-range dispersion forces. Here r²SCAN relaxes each crystal first and searches its magnetic orders. HSEsol then relaxes it again on a coarser k-mesh, and its energy is corrected to the usual mesh by the change that r²SCAN shows between the two. In HSE06, where we tested it, that leaves an error of about 2 meV per atom in an insulator, and up to 20 in a metal. Where both functionals give a crystal no moments and a gap of over 0.15 eV, and r²SCAN shows that the coarser mesh displaces its structure, that is corrected in the same way.", "caveats": ["Spin–orbit coupling, which is left out, may narrow this gap. In our tests on 202 insulators with thallium, pooled over methods from PBE and r²SCAN to hybrids and G₀W₀, it took 0.15 eV off the gap in the median, and up to 1.0.", "HSEsol keeps HSE06's screening length, which HSE06's authors chose partly by its agreement with 13 solids' measured band gaps, and this crystal may have been among them."]}, "values": {"volume_Å3_per_atom": 27.77, "density_g_per_cm3": 6.89, "formation_energy_eV_per_atom": -0.709, "band_gap_eV": 3.14, "least_direct_gap_eV": 3.19, "magnetic_order": "none"}, "structure": {"cell": {"a": 7.63}, "sites": [["Tl", "6b", 0, 0.5, 0.5], ["Ta", "2a", 0, 0, 0], ["S", "8c", 0.1713, 0.1713, 0.1713]], "relaxed_in": "HSEsol", "starting_structure": "a measured one from the Crystallography Open Database", "before_relaxation": {"space_group": "I-43m", "cell": {"a": 7.67}, "sites": [["Tl", "6b", 0, 0.5, 0.5], ["Ta", "2a", 0, 0, 0], ["S", "8c", 0.18, 0.18, 0.18]]}}, "measured": ["Measured at an unlisted temperature: a = 7.670 Å (Crevecoeur, Acta Crystallographica 17, 757, 1964; COD 2310548). The relaxed volume is 1.6% smaller. In the measured cell, the relaxed fractional coordinates put every atom within 0.12 Å of its measured place."], "notes_on_the_results": {"notes": ["Relaxed Tl₃TaS₄: space group I-43m, 8 atoms in the primitive cell, 27.77 Å³ per atom, 6.89 g/cm³", "Neighbours: Tl has 4 S at 3.12 Å [TlS₄, with angles of 73 and 130°]. Ta has 4 S at 2.26 Å [TaS₄ tetrahedron]. S has 1 Ta at 2.26 Å and 3 Tl at 3.12 Å. The shortest Tl–Tl distance is 3.82 Å and Tl–Ta 3.82 Å.", "Formation energy: −0.709 eV per atom, from hcp Tl (space group P6_3/mmc), bcc Ta (space group Im-3m) and orthorhombic S₈ (space group Fddd).", "Magnetism: no moments.", "r²SCAN had relaxed the crystal to 29.06 Å³ per atom.", "Band gap (HSEsol): 3.14 eV, indirect, from N to H. The least direct gap is 3.19 eV, at N. Spin–orbit coupling, which is left out, may narrow this gap. In our tests on 202 insulators with thallium, pooled over methods from PBE and r²SCAN to hybrids and G₀W₀, it took 0.15 eV off the gap in the median, and up to 1.0. On this structure r²SCAN's gap is 2.85 eV, and its least direct gap is 2.87 eV."]}, "run_times": {"this_calculation": ["r²SCAN single point, 3 runs (8 atoms): from 3 s (3×3×3 k-mesh) to 7 s (4×4×4 k-mesh, spin-polarised) on 4 vCPUs, summing to 16 s.", "r²SCAN relaxation, 2 runs (8 atoms): 7 s (4×4×4 k-mesh, 4 steps) and 9 s (6×6×6 k-mesh, 2 steps) on 4 vCPUs (Intel Xeon 6975P-C).", "HSEsol relaxation (8 atoms, 3×3×3 k-mesh, 5 steps): 56 s on 16 vCPUs (AMD EPYC).", "r²SCAN single point with band energies, 3 runs (8 atoms, 4×4×4 k-mesh): from 7 s (bands at 32 k-points) to 11 s (bands at 9 k-points) on 4 vCPUs, summing to 25 s.", "HSEsol single point with band energies (8 atoms, 4×4×4 k-mesh, bands at 2 k-points): 37 s on 16 vCPUs (AMD EPYC).", "Together these used 29 vCPU-minutes."]}}